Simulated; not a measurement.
{"formula": "MnOsSb2O6", "space_group": "P2_1/c", "property": "refractive index and optical absorption", "method": {"name": "r²SCAN+U by independent particles, moved to HSE06's gap, without excitons, local fields, phonons or spin–orbit coupling", "program": "dft", "known_error": "We have no test on magnets, and in our tests on 54 other crystals with direct gaps over 1.2 eV, it missed the refractive index measured below the gap by 3% on average."}, "notes": ["Spin–orbit coupling, which is left out, may change the gap and this spectrum.", "The onsets share the error of HSE06's gap. In our tests on 44 magnetic insulators of 3d metals, HSE06 missed the measured gap, mostly an edge of absorption, by 0.7 eV on average, and was usually too wide.", "Coordinates of k are in the reciprocal axes of the conventional cell.", "The remaining notes are on the crystal's structure and ground state.", "The magnetic orders were compared without spin–orbit coupling, which is strong on Os, and can change which is lowest.", "r²SCAN+U can choose the wrong magnetic order, or give one to a crystal that really has none."], "caution": "Some of these results are doubtful; see the notes after them.", "values": {"refractive_index_at_long_wavelengths": 2.62, "electronic_permittivity": 6.85, "refractive_index_at_589_nm": 2.6, "refractive_index_at_589_nm_by_polarisation": {"nearly perpendicular to the ab plane": 2.54, "along b": 2.6, "at 8° from a": 2.65}, "birefringence_at_long_wavelengths": 0.151, "birefringence_at_589_nm": 0.11, "abbe_number": null, "onset_of_direct_absorption_at_1_per_μm_eV": 1.63, "onset_above_band_gap_eV": 0.24, "onset_of_direct_absorption_at_10_per_μm_eV": 1.82, "direct_absorption_at_589_nm_per_μm": 5.1, "efficiency_of_an_ideal_solar_cell_0.5_μm_thick_by_direct_absorption_percent": 24.5}, "structure": {"cell": {"a": 5.367, "b": 6.067, "c": 9.377, "beta": 125.26}, "sites": [["Mn", "2a", 0, 0, 0], ["Os", "2d", 0.5, 0, 0.5], ["Sb", "4e", 0.2611, 0.028, 0.7418], ["O", "4e", 0.106, 0.045, 0.2577], ["O", "4e", 0.1982, 0.6609, 0.0382], ["O", "4e", 0.4262, 0.2061, 0.0617]], "relaxed_in": "r²SCAN+U (U = 1.7 eV on Mn)", "starting_structure": "a calculated one from the Open Quantum Materials Database"}, "ground_state": {"method": "r²SCAN+U", "program": "dft", "energy_above_hull_meV_per_atom": 277, "magnetic_order": "ferrimagnetic"}, "notes_on_the_results": {"notes": ["Every transition is moved up by 1.01 eV, which makes the least direct gap 1.52 eV, as in HSE06. The band gap in HSE06 is 1.39 eV, and without phonons nothing is absorbed between the two.", "The transition across r²SCAN+U's least direct gap, at a point near k = (0.17, 0, 0.09), is forbidden or nearly so: its Kane energy 2|p|²/m is under 0.01 eV. No transition at that point up to 3.0 eV higher has a mean Kane energy of 1 eV.", "Some polarisation reaches 1 per μm at 1.60 eV, and at 1.70 eV all of them do, a spread of 0.09 eV. The first polarisation lies nearly perpendicular to the bc plane and the last at 26° from a, 66° apart.", "Up to 9 eV, the mean ε₂, smoothed by 0.1 eV, has peaks of 2.4 at 1.9 eV, 4.3 at 3.7 eV, 7.1 at 6.8 eV and 7.0 at 8.1 eV.", "Light of 589 nm lies above the direct gap, so the index there is the real part of a complex one, which we haven't tested and which can change fast with the wavelength. The mean index rises by 0.2181 from 656 to 486 nm, for an Abbe number of 7.3, which doesn't count, since the crystal absorbs at or near those wavelengths.", "Sunlight (AM1.5G) offers 33.3 mA/cm² above the band gap of 1.39 eV, of which a film 500 nm thick on a mirror, with no reflection at its front, absorbs 24.5 by direct transitions. With only the radiative loss of a perfect absorber with that gap, a film's efficiency would be 24.5%. That is as uncertain as the absorption near the edge.", "The shift exceeds the gap that it corrects, so the strength of the absorption near the edge is uncertain. Where that absorption is strong, the index is uncertain too, even at long wavelengths. In a magnet one shift for all transitions is crude, and those within an ion's own shell, which colour many such crystals, are missing. If p, d or f levels of Os and Sb form a band edge, spin–orbit coupling mixes them, which can brighten a weak or forbidden transition, though not one that parity forbids, and can shrink the spread between polarisations.", "HSE06 can hold up moments and open a false gap in a compound of a 4d or 5d metal that is really a metal, as many ruthenates and molybdates are.", "The remaining notes are on the crystal's structure and ground state.", "The crystal has moments on Os, which has no U, and in our tests on such compounds the gap in r²SCAN+U was typically a third of HSE06's."]}, "run_times": {"this_property": ["HSE06 single point with band energies (20 atoms, 36 k-points, bands at 9 k-points, spin-polarised): 1.9 min on 16 vCPUs (Intel Xeon).", "r²SCAN+U single point with independent-particle optics (20 atoms, 144 k-points, 176 bands, k·p interpolation between the k-points, spin-polarised): 72 s on 16 vCPUs (Intel Xeon).", "r²SCAN+U single point with independent-particle optics (20 atoms, 144 k-points, 1 k-point for the optics, 46 empty bands, spin-polarised): 53 s on 16 vCPUs (Intel Xeon).", "Together these used 64 vCPU-minutes."]}}